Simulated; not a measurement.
{"material": "amorphous SiO₂/largely crystalline HfO₂ with an oxide layer of 75% Ca and 25% Sn", "family": "dipole layers between amorphous silica and largely crystalline hafnia", "design": {"dopant": "Sn", "codopant": "Ca", "share": 75}, "added_cations_1e14_per_cm2": {"Ca": 5.44, "Sn": 1.81}, "method": "Learned potentials made this structure. NEP89 quenched the two films, and PET-MAD relaxed them, and then, with every mass set to 25 u, melted the middle of the stack at 5000 K, held it at 3200 K for 4.5 ps, cooled it to 1400 K in 9 ps and then to 100 K, and relaxed it. r²SCAN at 500 eV (PAW, Γ point, dipole correction) then relaxed it for up to 12 steps, towards 0.12 eV/Å. Atoms tagged 0 stayed where the potentials put them, and those tagged 2 moved as one body. The undoped stacks' and crystalline oxides' values were calculated beforehand in the DFT code, with the same PAW files. A threshold shift is the vacuum step of a blank, which is the same stack with a layer of HfO₂, less this stack's.", "check_against_measurements": "This method missed its check: for six elements, differences between mean shifts were 0.32 V off, where 0.25 was allowed and predicting no change gives 0.44. That supports a large change's direction, and not its size. The other quantities are unchecked. No measured shift was compared for Ca. No measured shift was compared for Sn.", "limits": "There is no silicon channel, gate metal or fixed charge, and the layer was put at the interface by hand. The potentials have no explicit long-range electrostatics. PET-MAD's energies favour large dipoles more than r²SCAN's do, so it probably exaggerates differences between layers. The slab's free faces can set its gap. The melt's height is fixed by an assumed volume for each oxide, which the added thickness mostly repeats.", "note": "This is one small glass. Its step scatters from glass to glass by 0.6 to 1.2 V, depending on the layer, so only the mean of many is a prediction. A state's shares are as the DFT code divides it among the atoms, and another division would give other shares.", "zero_of_the_shifts": "The blank only adds HfO₂ to HfO₂, which should shift nothing, yet its vacuum step lies 0.26 ± 0.05 V from that of the stack with no layer, for an unknown cause. So the zero of these shifts is unsure by about that much, and those from the blank were mostly more negative than the measured ones.", "threshold_shift_of_all_cells_V": {"mean": -0.666, "standard_error": 0.08, "cells": 123, "mean_from_the_stack_with_no_layer": -0.394}, "r2SCAN": {"vacuum_step_hafnia_less_silica_eV": -1.226, "slab_gap_eV": 3.367, "highest_filled_state_shares": {"O": 0.94, "Si": 0.05, "Hf": 0.0, "Ca": 0.01, "Sn": 0.0}, "lowest_empty_state_shares": {"O": 0.58, "Si": 0.03, "Hf": 0.11, "Ca": 0.04, "Sn": 0.23}, "threshold_shift_V": -0.596, "largest_force_left_eV_per_angstrom": 0.76, "dopants": {"Ca": {"effective_coordination_number": 4.58, "oxygen_bond_angstrom": 2.301, "share_of_its_oxygens_on_Si": 0.52, "share_of_its_oxygens_on_Hf": 0.52}, "Sn": {"effective_coordination_number": 5.45, "oxygen_bond_angstrom": 2.047, "share_of_its_oxygens_on_Si": 0.4, "share_of_its_oxygens_on_Hf": 0.6}}, "Si_O_Si_bridges": 42, "oxygens_on_one_Si": 12, "O_O_bonds": 0}, "structure_from_the_learned_potentials": {"cell_angstrom": [10.5, 10.5, 29.0], "elements": "O O Si O O O O O O Si Si Si Si O O Si O Si O O O Si Si O O Si O O Si O O O O Si O Si Si O O Si O O O O O O O O Si O O O Si O O O O Si Si Si Si O Si Si O O O O O Si O O Hf O O Hf O Hf Hf O O O Hf Hf O O Hf O Hf O Hf O O O Hf O Hf O O O O O Hf O O O O O O O O O O O O O O O O Hf O O Hf Hf O O O Hf O O Hf Hf O O O Hf O O Hf Hf O Hf Hf Hf Ca O Ca O O O O Ca O Ca O O O O Sn Ca Ca Sn", "tags": "110010010100100011101110111010101001111001101001011001010110000100111010212121212121211122222212111112212222111211112111111211222211222212212122111111111111111111", "positions_angstrom": [[0.743, 0.378, 12.159], [4.312, 8.557, 9.986], [0.344, 5.976, 6.29], [9.718, 9.804, 5.478], [4.234, 4.97, 10.328], [4.152, 6.838, 7.977], [7.251, 0.693, 5.362], [0.51, 2.824, 13.154], [0.529, 8.757, 7.597], [7.031, 10.047, 11.488], [0.458, 9.596, 8.969], [3.5, 6.407, 6.55], [9.136, 6.964, 14.942], [6.832, 5.11, 6.84], [0.654, 3.058, 8.021], [5.507, 4.121, 6.708], [6.81, 10.373, 9.892], [9.398, 8.132, 11.144], [7.909, 6.082, 8.958], [6.113, 8.684, 7.982], [2.88, 1.83, 8.974], [5.345, 3.823, 9.882], [7.453, 6.005, 10.46], [4.323, 5.068, 6.093], [0.255, 8.223, 12.03], [1.446, 9.374, 11.803], [2.528, 8.508, 16.112], [5.189, 3.599, 8.216], [1.338, 2.024, 9.031], [5.562, 2.706, 5.836], [8.031, 7.841, 14.153], [8.28, 10.356, 7.566], [7.272, 0.803, 12.478], [6.818, 10.139, 8.249], [4.544, 0.043, 5.446], [3.932, 2.795, 13.131], [3.719, 5.379, 11.819], [5.638, 9.307, 12.002], [9.692, 8.818, 9.698], [5.759, 1.071, 6.0], [3.595, 9.379, 7.597], [6.427, 7.214, 10.692], [5.255, 2.45, 10.642], [9.48, 6.137, 7.219], [4.374, 6.891, 12.23], [8.721, 3.647, 7.57], [3.735, 7.748, 5.588], [1.638, 9.429, 10.148], [0.486, 8.895, 5.963], [0.818, 2.466, 10.544], [8.86, 6.537, 11.245], [1.92, 6.02, 6.767], [4.563, 8.34, 8.401], [9.272, 5.417, 14.517], [1.916, 9.595, 5.518], [6.768, 4.552, 10.559], [0.292, 7.362, 5.393], [5.123, 7.94, 11.263], [6.523, 1.141, 13.941], [8.717, 0.44, 6.094], [3.476, 9.358, 5.968], [0.119, 4.393, 5.811], [10.071, 3.192, 6.805], [1.244, 1.959, 12.013], [9.642, 1.796, 6.093], [0.574, 0.648, 8.593], [2.746, 9.155, 12.655], [2.894, 2.01, 12.139], [8.551, 7.299, 16.494], [8.234, 5.179, 7.707], [8.275, 9.099, 11.744], [5.866, 0.78, 7.596], [6.556, 5.866, 22.111], [10.4, 3.129, 19.066], [4.808, 6.979, 21.82], [6.719, 6.447, 17.546], [6.555, 4.492, 23.583], [4.668, 4.521, 19.554], [1.309, 3.202, 23.211], [6.784, 0.317, 19.969], [3.058, 4.493, 23.582], [3.303, 3.257, 16.955], [8.308, 8.452, 23.207], [3.453, 1.671, 18.497], [1.31, 9.707, 21.624], [0.178, 7.536, 15.047], [8.521, 4.154, 19.464], [9.347, 10.027, 15.281], [3.056, 5.866, 22.108], [3.057, 9.742, 23.583], [10.058, 0.619, 22.107], [10.057, 4.495, 23.584], [3.058, 2.052, 23.637], [6.558, 7.302, 23.636], [1.232, 9.566, 19.506], [1.309, 4.456, 21.627], [4.371, 4.501, 15.79], [3.53, 6.18, 15.482], [4.642, 5.797, 17.866], [6.281, 4.83, 16.087], [7.554, 2.094, 14.692], [8.306, 4.457, 21.628], [8.308, 3.202, 23.21], [7.466, 7.739, 18.912], [10.058, 2.054, 23.635], [3.057, 7.301, 23.633], [4.808, 1.73, 21.82], [10.058, 7.305, 23.635], [9.96, 0.495, 19.836], [10.081, 8.391, 19.8], [0.273, 9.856, 17.636], [8.306, 9.706, 21.623], [7.985, 10.297, 17.631], [10.048, 5.481, 19.993], [8.423, 5.192, 17.821], [1.592, 1.516, 17.644], [8.307, 6.981, 21.819], [3.046, 5.724, 20.018], [5.344, 2.732, 18.894], [1.697, 2.29, 15.782], [2.373, 8.178, 18.82], [6.246, 10.256, 14.747], [9.981, 1.424, 17.979], [6.557, 0.616, 22.11], [2.799, 0.418, 19.912], [2.95, 3.251, 19.673], [10.057, 9.745, 23.576], [1.309, 8.452, 23.207], [4.807, 9.704, 21.626], [1.309, 1.733, 21.82], [8.34, 9.352, 19.563], [1.387, 4.516, 19.51], [4.808, 4.454, 21.625], [6.558, 2.052, 23.636], [6.558, 9.743, 23.582], [4.808, 8.45, 23.209], [1.438, 5.663, 17.786], [8.307, 1.733, 21.819], [3.057, 0.616, 22.111], [2.909, 6.949, 17.394], [1.307, 6.982, 21.818], [6.512, 1.16, 18.255], [10.056, 5.867, 22.111], [4.808, 3.201, 23.209], [8.32, 3.852, 15.889], [6.606, 5.199, 19.761], [4.086, 0.703, 10.266], [6.004, 7.954, 16.396], [1.512, 0.539, 14.967], [5.088, 1.782, 13.577], [10.228, 2.462, 16.099], [9.992, 6.874, 18.184], [4.803, 0.576, 17.512], [9.559, 1.222, 13.939], [4.506, 4.294, 12.817], [2.172, 5.385, 12.049], [3.136, 3.178, 14.511], [8.125, 2.489, 18.175], [7.568, 9.098, 15.75], [0.17, 5.163, 12.72], [4.056, 8.357, 14.435], [0.737, 9.343, 15.742]]}, "structure_after_r2SCAN": {"cell_angstrom": [10.5, 10.5, 29.0], "elements": "O O Si O O O O O O Si Si Si Si O O Si O Si O O O Si Si O O Si O O Si O O O O Si O Si Si O O Si O O O O O O O O Si O O O Si O O O O Si Si Si Si O Si Si O O O O O Si O O Hf O O Hf O Hf Hf O O O Hf Hf O O Hf O Hf O Hf O O O Hf O Hf O O O O O Hf O O O O O O O O O O O O O O O O Hf O O Hf Hf O O O Hf O O Hf Hf O O O Hf O O Hf Hf O Hf Hf Hf Ca O Ca O O O O Ca O Ca O O O O Sn Ca Ca Sn", "tags": "110010010100100011101110111010101001111001101001011001010110000100111010212121212121211122222212111112212222111211112111111211222211222212212122111111111111111111", "positions_angstrom": [[0.507, 0.327, 12.073], [4.259, 8.531, 9.975], [0.344, 5.976, 6.29], [9.718, 9.804, 5.478], [4.159, 4.902, 10.354], [4.152, 6.838, 7.977], [7.251, 0.693, 5.362], [0.309, 2.624, 13.339], [0.529, 8.757, 7.597], [6.962, 9.97, 11.455], [0.458, 9.596, 8.969], [3.5, 6.407, 6.55], [8.445, 6.883, 14.767], [6.832, 5.11, 6.84], [0.654, 3.058, 8.021], [5.507, 4.121, 6.708], [6.815, 10.352, 9.88], [9.346, 8.126, 11.118], [7.909, 6.044, 8.982], [6.113, 8.684, 7.982], [2.751, 1.916, 9.22], [5.3, 3.792, 9.883], [7.413, 5.974, 10.477], [4.323, 5.068, 6.093], [0.221, 8.174, 12.023], [1.336, 9.411, 11.767], [1.858, 8.346, 15.97], [5.189, 3.599, 8.216], [1.204, 2.056, 9.13], [5.562, 2.706, 5.836], [7.356, 7.742, 13.956], [8.28, 10.356, 7.566], [7.063, 0.725, 12.474], [6.818, 10.139, 8.249], [4.544, 0.043, 5.446], [3.593, 2.701, 12.993], [3.561, 5.361, 11.786], [5.584, 9.236, 11.955], [9.681, 8.821, 9.694], [5.759, 1.071, 6.0], [3.595, 9.379, 7.597], [6.343, 7.159, 10.659], [5.201, 2.418, 10.632], [9.48, 6.137, 7.219], [4.237, 6.846, 12.189], [8.721, 3.647, 7.57], [3.735, 7.748, 5.588], [1.616, 9.408, 10.141], [0.486, 8.895, 5.963], [0.418, 2.452, 10.555], [8.773, 6.585, 11.264], [1.92, 6.02, 6.767], [4.563, 8.34, 8.401], [8.727, 5.36, 14.395], [1.916, 9.595, 5.518], [6.709, 4.528, 10.563], [0.292, 7.362, 5.393], [5.042, 7.87, 11.251], [6.053, 1.035, 13.772], [8.717, 0.44, 6.094], [3.476, 9.358, 5.968], [0.119, 4.393, 5.811], [10.071, 3.192, 6.805], [0.914, 1.941, 11.998], [9.642, 1.796, 6.093], [0.574, 0.648, 8.593], [2.646, 9.283, 12.616], [2.548, 2.076, 11.941], [7.895, 7.257, 16.316], [8.234, 5.179, 7.707], [8.286, 9.149, 11.76], [5.866, 0.78, 7.596], [5.594, 5.663, 21.818], [9.426, 2.935, 18.858], [3.846, 6.776, 21.528], [5.846, 6.347, 17.294], [5.593, 4.29, 23.291], [3.744, 4.342, 19.254], [0.347, 2.999, 22.919], [5.832, 0.207, 19.647], [2.096, 4.29, 23.289], [2.546, 3.2, 16.779], [7.346, 8.249, 22.914], [2.564, 1.49, 18.258], [0.348, 9.504, 21.332], [-0.491, 7.492, 14.782], [7.588, 4.004, 19.188], [8.726, 9.96, 15.064], [2.094, 5.663, 21.816], [2.095, 9.54, 23.29], [9.095, 0.416, 21.814], [9.095, 4.292, 23.291], [2.096, 1.849, 23.345], [5.596, 7.099, 23.343], [0.219, 9.377, 19.258], [0.347, 4.254, 21.335], [3.598, 4.383, 15.556], [2.25, 5.764, 15.22], [3.773, 5.701, 17.545], [5.508, 4.816, 15.812], [6.902, 2.036, 14.637], [7.344, 4.254, 21.336], [7.346, 2.999, 22.918], [6.369, 7.664, 18.698], [9.096, 1.851, 23.343], [2.094, 7.098, 23.341], [3.846, 1.528, 21.528], [9.096, 7.102, 23.342], [9.047, 0.317, 19.545], [9.041, 8.235, 19.537], [-0.492, 9.864, 17.38], [7.344, 9.504, 21.33], [7.157, 10.164, 17.352], [9.146, 5.272, 19.733], [7.532, 5.126, 17.606], [0.741, 1.571, 17.396], [7.345, 6.778, 21.527], [2.101, 5.541, 19.663], [4.466, 2.554, 18.657], [0.987, 2.262, 15.472], [0.881, 7.755, 18.378], [5.656, 10.194, 14.602], [9.138, 1.318, 17.647], [5.595, 0.413, 21.818], [1.869, 0.143, 19.571], [2.069, 3.022, 19.497], [9.095, 9.542, 23.284], [0.346, 8.249, 22.915], [3.845, 9.501, 21.334], [0.347, 1.53, 21.528], [7.351, 9.22, 19.29], [0.465, 4.219, 19.233], [3.846, 4.252, 21.333], [5.596, 1.849, 23.344], [5.596, 9.54, 23.29], [3.846, 8.247, 22.917], [0.499, 5.253, 17.461], [7.345, 1.53, 21.527], [2.095, 0.413, 21.819], [1.938, 6.619, 17.136], [0.345, 6.779, 21.526], [5.628, 1.047, 17.918], [9.094, 5.664, 21.819], [3.846, 2.998, 22.916], [7.6, 3.842, 15.663], [5.66, 5.03, 19.487], [3.963, 0.686, 10.397], [5.303, 7.877, 16.074], [0.94, 0.421, 14.863], [4.67, 1.528, 13.129], [9.466, 2.358, 15.816], [9.262, 6.69, 18.013], [3.919, 0.481, 17.144], [9.011, 1.215, 13.781], [4.156, 4.244, 12.921], [2.011, 5.425, 11.96], [2.821, 2.8, 14.417], [7.228, 2.38, 17.84], [6.971, 9.007, 15.564], [0.476, 5.976, 13.422], [3.694, 8.818, 14.587], [0.105, 9.261, 15.574]]}, "run_times": ["melt and quench of 2 cells with the learned potential PET-MAD, 64 runs (162 atoms): 1,901 to 6,134 s each on 4 vCPUs (AMD EPYC, Intel Xeon).", "r²SCAN relaxation, 128 runs (162 atoms): 123 to 1,045 s each on 16 vCPUs (AMD EPYC, Intel Xeon).", "HSE06 single point, 4 runs (162 atoms): 644 to 1,051 s each on 16 vCPUs (Intel Xeon)."]}